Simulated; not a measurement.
{"formula": "Sc4SnO", "space_group": "C2/c", "property": "optical response and colour of a metal", "method": {"name": "r²SCAN", "program": "dft", "known_error": "In our tests on 21 metals, its reflectance near 633 nm missed the measured one by 4 percentage points in the median, but by 19 to 28 in copper, TiN and AuAl₂, and in an earlier test by 38 in VN."}, "notes": ["The spectrum is that of independent particles, without local fields or spin–orbit coupling. The free electrons' damping isn't calculated, but taken as 0.1 eV. The transitions between bands are smeared by 0.1 eV, and their lifetimes, which would smooth peaks and dips, are left out.", "A reflectance is a flat surface's at normal incidence, and the colour is that of its mirror reflection in daylight. They and ε are means over polarisations. The film is free-standing and has that mean ε, and the sunlight is AM1.5G. The sphere is far smaller than the wavelength, and a value for a range is a mean over photon energy.", "The lowest plasmon is taken as the first energy at which ε₁ rises through zero with an ε₂ under 2, or under 5 if that zero is sharp. The strongest peak of energy loss can lie far higher. Over 8 eV ε₁ often grazes zero, so the plasmon can be many eV wide, and another zero could have counted. Its energy hasn't been tested against measurement."], "values": {"unscreened_plasma_energy_of_free_electrons_eV": 1.01, "least_unscreened_plasma_energy_over_polarisations_eV": 0.79, "polarisation_of_plasmon_and_onset": "in the direction in which the crystal conducts best", "lowest_plasmon_eV": 9.59, "interband_onset_eV": null, "reflectance_percent": {"450 nm": 45, "550 nm": 46, "633 nm": 48, "650 nm": 48}, "permittivity_at_633_nm": {"ε1": 1.2, "ε2": 15}, "interband_ε2": {"0.5 eV": 72, "0.75 eV": 38, "1 eV": 31, "1.25 eV": 24, "1.5 eV": 18, "2 eV": 14, "3 eV": 11, "5 eV": 7.9}, "colour_CIELAB": {"L*": 74, "a*": 1, "b*": 1, "C*": 1}, "sunlight_absorbed_by_an_opaque_piece_percent": 48, "daylight_through_a_10_nm_film_percent": 32, "width_of_hyperbolic_range_eV": 0.0, "absorption_of_a_small_sphere_in_water_um2_per_um3": {"400 to 700 nm": 18, "700 to 1350 nm": 6.5}, "mean_interband_ε2_from_800_to_2500_nm": 34}, "structure": {"cell": {"a": 14.094, "b": 5.305, "c": 6.479, "beta": 106.29}, "sites": [["Sc", "8f", 0.1058, 0.0536, 0.9286], ["Sc", "8f", 0.1986, 0.4549, 0.688], ["Sn", "4e", 0, 0.4292, 0.25], ["O", "4c", 0.25, 0.25, 0]], "relaxed_in": "r²SCAN", "starting_structure": "a calculated one from the Alexandria database"}, "ground_state": {"method": "r²SCAN", "program": "dft", "energy_above_hull_meV_per_atom": 111, "magnetic_order": "none"}, "notes_on_the_results": {"notes": ["The free electrons' plasma energy is 1.01 eV (1.3 nearly perpendicular to the ab plane, 0.9 at 6° from a and 0.8 along b). The plasmon is given for light polarised in the direction in which the crystal conducts best. That polarisation's ε₁ first rises through zero at 3.64 eV, but with an ε₂ of 7.7 that is too damped to count as a plasmon. The lowest zero that is sharp, or has little loss, is the plasmon at 9.59 eV.", "For light polarised in the direction in which the crystal conducts best, the ε₂ of the transitions between bands is already over 1 at 0.3 eV, the lowest energy that is looked at, so no onset is given. A clear window, in which it stays under 1 just above the plasmon, is looked for only where the plasmon lies under 5 eV.", "At 633 nm, by axis, ε is −3.1 + 14i at 6° from c, 2.3 + 17i along b and 4.3 + 12i nearly perpendicular to the bc plane. Depending on the polarisation, the reflectance runs from 41 to 52%, a contrast of 11 points.", "The absorption of a small sphere of it in water has no strong, clear peak between 0.5 and 5 eV, but rises to 65 μm² per μm³ by 5 eV. The sphere's plasmon needs ε₁ near −3.5 and a small ε₂.", "From 0.52 eV to 3.65 eV, ε₁ is negative for one polarisation and positive for another, and that is the widest of several such stretches. But to count as hyperbolic it has to be larger in size than ε₂ in both, and no such range is 0.05 eV wide. Within that stretch it comes nearest at 0.77 eV, where ε is −17 + 43i perpendicular to the ab plane and 13 + 33i along b."]}, "run_times": {"this_property": ["r²SCAN single point with independent-particle optics (12 atoms, 288 k-points, 108 empty bands): 57 min on 16 vCPUs (AMD EPYC)."]}}